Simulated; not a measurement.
{"formula": "BiAl2S4", "space_group": "P4/nnc", "property": "Bader charges", "method": {"name": "r²SCAN, with Bader's analysis of the density", "program": "our DFT code", "known_error": "In our tests on over 100 crystals, our DFT code's and VASP's mean charges of an element differed by 0.01 e in the median, and by about 0.3 e at most, in perchlorates, where our DFT code's match a calculation with all the electrons."}, "notes": ["A Bader charge is not an oxidation state: in a salt it's usually smaller, and in an alloy it also counts how the atoms share the space.", "Our own script averages the atoms' charges, and gives any maximum of the density on a bond between two like atoms of a non-metal or metalloid to those atoms.", "The values leave out spin–orbit coupling.", "The remaining notes are on the crystal's structure and ground state.", "Without spin–orbit coupling, the gap in r²SCAN of a compound of Pb, Bi or Po can be far wider than the real one, as it is in PbTe and Bi₂Te₃.", "With spin–orbit coupling a gap in r²SCAN is usually too narrow, so it needn't be nearer the real one than the gap without."], "values": {"mean_charges_e": {"Bi": 1.02, "Al": 2.34, "S": -1.43}, "mean_basin_volumes_Å3": {"Bi": 28.2, "Al": 5.2, "S": 32.7}}, "structure": {"origin_choice": 2, "cell": {"a": 7.62, "c": 11.948}, "sites": [["Bi", "4e", 0.25, 0.25, 0.1189], ["Al", "4c", 0.25, 0.75, 0.75], ["Al", "4d", 0.25, 0.75, 0], ["S", "16k", 0.0896, 0.5943, 0.6251]], "relaxed_in": "r²SCAN", "starting_structure": "a calculated one from the Materials Project"}, "ground_state": {"method": "r²SCAN", "program": "our DFT code", "energy_above_hull_meV_per_atom": 0, "magnetic_order": "none"}, "notes_on_the_results": {"notes": ["The basins leave out 2% of the cell, where the density is under 0.001 electrons per bohr³."]}, "run_times": {"this_property": ["Our DFT code, r²SCAN single point with Bader charges (28 atoms, 64 k-points): 41 s on 4 vCPUs (AMD EPYC)."]}}